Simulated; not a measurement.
{"formula": "VF5", "space_group": "P2_12_12_1", "property": "electric field gradients and quadrupole couplings", "method": {"name": "r²SCAN+rVV10", "program": "dft", "known_error": "In our tests on 74 crystals, 83 quadrupole couplings of various elements lay typically 10% from the measured ones, and within 25% four times in five, though small ones can be far off."}, "notes": ["The gradients are for atoms at rest. Vzz is the tensor's principal value of largest size. A coupling is the size of eQVzz/h, for the isotope's tabulated quadrupole moment Q (Stone, IAEA, INDC(NDS)-0833, 2021). A site's number counts its element's sites in the structure's order.", "The remaining notes are on the crystal's structure and ground state.", "The gap of a halide in r²SCAN+rVV10 is typically 25 to 35% too narrow, by our tests."], "caution": "The crystal's structure or ground state is in some doubt; see the notes after the results.", "structure": {"cell": {"a": 4.721, "b": 5.187, "c": 12.226}, "sites": [["V", "4a", 0.2781, 0.1272, 0.3934], ["F", "4a", 0.0308, 0.814, 0.0382], ["F", "4a", 0.1307, 0.8644, 0.4582], ["F", "4a", -0.0998, 0.5936, 0.2265], ["F", "4a", -0.0797, 0.0299, 0.8559], ["F", "4a", 0.0946, 0.5672, 0.8642]], "relaxed_in": "r²SCAN+rVV10", "starting_structure": "a calculated one from the Materials Project"}, "values": {"sites": {"V": {"Vzz_1e21_V_per_m2": -8.2, "asymmetry": 0.29, "Vzz_axis": "towards a neighbouring F", "isotope": "51V", "quadrupole_coupling_size_MHz": 10.3, "highest_NQR_line_MHz": 2.19}, "F1": {"Vzz_1e21_V_per_m2": 11.9, "asymmetry": 0.47}, "F2": {"Vzz_1e21_V_per_m2": 6.71, "asymmetry": 0.29}, "F3": {"Vzz_1e21_V_per_m2": 6.96, "asymmetry": 0.47}, "F4": {"Vzz_1e21_V_per_m2": 7.16, "asymmetry": 0.34}, "F5": {"Vzz_1e21_V_per_m2": 6.84, "asymmetry": 0.25}}}, "ground_state": {"method": "r²SCAN+rVV10", "program": "dft", "energy_above_hull_meV_per_atom": 0, "magnetic_order": "none"}, "notes_on_the_results": {"notes": ["By Löwdin's projections, V's d orbitals hold 2.91 electrons, and dxy + dx²−y² − (dxz + dyz)/2 − dz² is −0.09, with z along the axis of Vzz. These counts move charge from anions to cations, so they compare only between sites with like neighbours, and to about 0.03 electron. A positive imbalance makes Vzz more positive, but uneven p orbitals, which aren't counted, often outweigh it.", "The remaining notes are on the crystal's structure and ground state.", "The crystal's relaxation moved far from the starting structure."]}, "run_times": {"this_property": ["r²SCAN+rVV10 single point with electric field gradients (24 atoms, 144 k-points): 14 s on 16 vCPUs (AMD EPYC).", "r²SCAN+rVV10 single point (24 atoms, 144 k-points): 23 s on 16 vCPUs (AMD EPYC).", "Together these used 9.9 vCPU-minutes."]}}